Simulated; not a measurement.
{"formula": "BaSrPd2P2", "space_group": "P-3m1", "property": "surface energy and work function", "of": {"face": "(1 0 -1 2)", "termination": "P, with Pd at 0.12 Å beneath it as cut"}, "method": {"name": "r²SCAN on a slab", "program": "dft", "known_error": "In our r²SCAN tests, work functions were 0.2 eV too low on average and up to 0.7 (37 faces of 16 crystals), and five elements' mean surface energies within 21% of measurement; compounds' are untested."}, "notes": ["The surface stress is rough: in our test on one face of a metal, it went from 0.8 to 1.9 N/m with the mesh and the thickness.", "The cut breaks 8.2 Sr–P (3.27 Å), 4.1 Ba–P (3.40 Å), 4.1 Pd–P (2.41 Å) and 4.1 Sr–Pd (3.27 Å) bonds per nm², for the two new faces together.", "The slab is bare and stoichiometric. A learned potential (PET-OMat) chose its cut and starting positions, from which r²SCAN relaxed it. A reconstruction may have been missed, and no other thickness was tried."], "caution": "Some of these results are doubtful; see the notes after them.", "structure": {"cell": {"a": 4.173, "c": 9.236}, "sites": [["Ba", "1a", 0, 0, 0], ["Sr", "1b", 0, 0, 0.5], ["Pd", "2d", "1/3", "2/3", 0.2605], ["P", "2d", "1/3", "2/3", 0.7396]], "relaxed_in": "r²SCAN", "starting_structure": "a calculated one from the Alexandria database", "slab": {"atoms": 30, "thickness_A": 14.2, "surface_cell": {"a": 4.17, "b": 11.73, "gamma": 90.0}}}, "values": {"surface_energy_J_per_m2": 0.78, "work_function_eV": 3.46, "tensile_surface_stress_averaged_over_directions_N_per_m": 0.4, "outer_atoms_move_out_from_slab_middle_A": {"P": -0.26}}, "ground_state": {"method": "r²SCAN", "program": "dft", "energy_above_hull_meV_per_atom": 18, "magnetic_order": "none"}, "notes_on_the_results": {"notes": ["Those differ slightly, which adds to the error of any difference between the runs, and can by itself fail a check."]}, "run_times": {"this_property": ["The learned potential PET-OMat, first guess at the structure, which DFT may not use (6 atoms): 7 s on 4 vCPUs (Intel Xeon).", "The learned potential PET-OMat, screening and relaxations of candidate slabs, 4 runs (at most 112 atoms): from 28 s (1 face) to 3.2 min (13 faces) on 16 vCPUs (AMD EPYC), summing to 4.9 min.", "r²SCAN relaxation in a fixed cell, 4 runs (cell with vacuum): from 40 s (24 atoms, 45 k-points, 5 steps) to 2.4 min (48 atoms, 20 k-points, 6 steps) on 16 vCPUs (Intel Xeon), summing to 5.6 min.", "r²SCAN single point, 5 runs: from 47 s (12 atoms, 832 k-points) to 94 s (48 atoms, 42 k-points, cell with vacuum) on 16 vCPUs (Intel Xeon), summing to 6.3 min.", "r²SCAN single point, 2 runs (6 atoms): 76 s (1,404 k-points) and 88 s (1,495 k-points) on 4 vCPUs (Intel Xeon).", "r²SCAN single point (24 atoms, 104 k-points, cell with vacuum): 99 s on 16 vCPUs (Intel Xeon).", "Together these used 5.1 vCPU-hours.", "These runs were for 4 cuts of its faces together."]}}